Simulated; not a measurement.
{"formula": "LuRh2", "space_group": "Fd-3m", "property": "relaxed structure and ground state", "method": {"name": "AM05", "program": "VASP 6.6.1", "in_general": "The crystal is relaxed with density functional theory in VASP, a plane-wave PAW code, using AM05, a GGA functional, with spin. DFT starts from a learned potential's guess (PET-MAD or PET-OMat) where that lies near the starting structure, and from the starting structure too where the guess goes far. A few collinear magnetic orders are tried wherever a moment survives, and the relaxation keeps the starting symmetry unless such an order lowers it. All this is at 0 K, for perfectly ordered crystals, without zero-point energy, spin–orbit coupling, a Hubbard U or long-range dispersion forces. VASP gives the energies, forces and stresses, and our own optimiser moves the atoms and the cell, with the stress corrected for the finite cutoff."}, "values": {"volume_Å3_per_atom": 16.66, "density_g_per_cm3": 12.65, "formation_energy_eV_per_atom": -0.706, "band_gap_eV": 0.0, "magnetic_order": "none"}, "structure": {"origin_choice": 2, "cell": {"a": 7.367}, "sites": [["Lu", "8a", 0.125, 0.125, 0.125], ["Rh", "16d", 0.5, 0.5, 0.5]], "relaxed_in": "AM05", "starting_structure": "a measured one from the Crystallography Open Database", "before_relaxation": {"space_group": "Fd-3m", "origin_choice": 2, "cell": {"a": 7.416}, "sites": [["Lu", "8a", 0.125, 0.125, 0.125], ["Rh", "16d", 0.5, 0.5, 0.5]]}}, "measured": ["Measured at an unlisted temperature: a = 7.416 Å (Transactions of the Metallurgical Society of AIME 236, 1509, 1966; COD 1537888). The relaxed volume is 2.0% smaller."], "notes_on_the_results": {"notes": ["Relaxed LuRh₂: space group Fd-3m, 6 atoms in the primitive cell, 16.66 Å³ per atom, 12.65 g/cm³", "Neighbours: Lu has 12 Rh at 3.05 Å and 4 Lu at 3.19 Å. Rh has 6 Rh at 2.60 Å and 6 Lu at 3.05 Å [icosahedron].", "Formation energy: −0.706 eV per atom, from hcp Lu (space group P6_3/mmc) and fcc Rh (space group Fm-3m).", "Magnetism: no moments. No lower state came from starting with parallel spins.", "Band gap (AM05): none, so it is a metal. The density of states at the Fermi level, averaged over about 0.1 eV, is 0.54 per eV per atom."]}, "run_times": {"this_calculation": ["VASP, AM05 single point, 4 runs (6 atoms): from 20 s (6×6×6 k-mesh, light settings) to 47 s (6×6×6 k-mesh, spin-polarised, light settings) on 16 vCPUs, summing to 2.2 min.", "The learned potential PET-OMat, finite-difference Hessian to precondition DFT's relaxation (6 atoms): 13 s on 4 vCPUs (Intel Xeon).", "VASP, AM05 relaxation (6 atoms, 6×6×6 k-mesh, 3 steps): 74 s on 16 vCPUs (Intel Xeon).", "VASP, AM05 single point with band energies (6 atoms, 432 k-points, bands at 51 k-points): 69 s on 16 vCPUs (AMD EPYC).", "Together these used 74 vCPU-minutes."]}}